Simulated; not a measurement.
{"fragment": "SiH3SiHSiH3", "formula": "Si3H7", "covered_by": "Cl*, 10 in the cell, or 9.0 a nm²", "face": "CoSi₂(111)", "about": "Part of a network of reactions for the thermal atomic layer deposition of CoSi2 on itself. The slab was cut from the crystal at rev-vdW-DF2's lattice (a = 5.349 Å), and is 10.7 Å thick, with its lowest 50% of atoms held and Si outermost. In rev-vdW-DF2 it had the lowest surface energy of 18 endings of 9 low-index faces that aren't polar, each in its smallest cell, at chemical potentials midway between those of the film's equilibria with its two neighbouring solids. In rev-vdW-DF2's tests of this slab with Cl, CO and an adatom, a finer k-mesh than the energies' moved an energy of adsorption by up to 0.02 eV (1.6%), a wider cell (where the site was the same) by 0.01 eV (1.2%), and more held layers by 0.09 eV (7.5%), where the percentages are of those energies' mean size.", "method": "Plane-wave PAW DFT in our DFT code. rev-vdW-DF2 made the structures and vibrations, from starts that learned potentials proposed, and r²SCAN+rVV10, optB88-vdW and RPBE are single points on those structures. optB88-vdW is close kin to rev-vdW-DF2, so their agreement shows little. RPBE has no dispersion, so it binds large fragments too weakly, to the slab and to each other. A star marks what is adsorbed. Energies are electronic, with no zero-point energy unless they say so. PET-MAD ran with D3 dispersion. The slab is Co36Si72, with its lowest 54 atoms held, in a cell of 1.12 nm² by 30 Å, with a dipole correction. Its k-mesh is 2×2 shifted for structures and 3×3 shifted for energies, which are extrapolated from a Gaussian smearing of 0.2 eV. Each energy had a search for lower electronic states. rev-vdW-DF2's also tested for a magnet, and the other methods have spin only where it found one. In a bond or a structure the slab's atoms are marked (s) and the layer's (l), and z is from the slab's highest atom under the layer alone. Atoms count as bonded within 1.22 times the sum of their covalent radii plus 0.1 Å, and hollows of different stacking aren't told apart. Wavenumbers are with the slab held still, so by the reduced mass the stretch of a bond to one of its atoms is too low, by up to about half where that atom is much the lighter. The layer is held still too, so the stretch of a heavy atom's bond to one of its light atoms can be several times too low. The layer's copies are spectators, and whatever the equation names is added to them. Every structure has that same count, which stay whole on the slab but are arranged anew, and its energy is taken against the layer alone, as its own search arranged it, which needn't be the lowest way. What is added can squeeze the spectators into the rest of a small cell, which can cost more than on a wide face at this coverage. Only a metal atom that is added, bare or in a complex, may bond to spectators, and not if one of its ligands is their like. Any other bond to one counts as another species, and so as another step. Whether such a layer would form, or last at a process's temperature, isn't tested here.", "the_layer_alone_in_rev-vdW-DF2": {"copies_by_their_bonds": {"Cl to 1 Si": 9, "Cl to 1 Co and 1 Si": 1}, "it_rebuilds_the_face": "It moves atoms of the slab by up to about 1.5 Å."}, "known_errors": ["Against 9 binding energies of H, O and small molecules on Ru, Rh and Ir, derived from measurements, the mean absolute error was 0.33 eV (29% of the mean size) in rev-vdW-DF2, 0.49 (43%) in r²SCAN+rVV10, 0.33 (29%) in optB88-vdW and 0.29 (25%) in RPBE. In rev-vdW-DF2, all of them were too strong. RPBE's error is mostly that of NH₃ and two alkanes, which it binds too weakly or not at all. In rev-vdW-DF2, 7 differences between them of over 0.2 eV (0.61 on average) were 25% off, and 100% had the right sign. So rev-vdW-DF2 missed our pass mark (0.2 eV and 25%, with differences under 50% off and 85% right in sign). Trends between faces are barely tested. No measured case had a halogen, a precursor or a large ligand, or was on Mo or a compound.", "That check is of clean faces. Among spectators only two values were checked, water's binding among O on Ru and CO's barrier to burning among O on Rh (with 0.44 of a layer, against the measured 0.5), and the mean absolute error was 0.18 eV (20% of the mean size) in rev-vdW-DF2, 0.33 (37%) in r²SCAN+rVV10, 0.18 (21%) in optB88-vdW and 0.27 (30%) in RPBE. These are too few for a pass.", "A lower arrangement may exist. A fragment that is no step's reactant has seldom had such a start.", "Of 161 random states and tops on covered faces, a search twice as long from another seed found one lower by over 0.1 eV for 29 (18%), by 1.12 eV at most, and only a higher one for 25. It found one for 1 of the 2 that had none.", "In 14 random cases with no spin in the narrower cells, VASP's r²SCAN+rVV10 gave the saddles' heights over their two ends within 0.008 eV of this program's on average (1.0% of their mean size), and 0.04 eV at worst."], "search": "The learned potential PET-MAD relaxed 121 starts, and then 96 changes to the lowest. One more had DFT's state on the clean face, held while the spectators settled. Some were set aside, as a spectator rose out of contact with the slab (28 starts); it bonded to a spectator (26 starts); it broke up (7 starts). Another learned potential relaxed the lowest again. DFT relaxed 6 of the proposed structures.", "reaction": "3 SiH4(g) → SiH3SiHSiH3* + 2.5 H2(g)", "its_energy_eV": {"covered": {"rev-vdW-DF2": 0.97, "r²SCAN+rVV10": 0.81, "optB88-vdW": 1.11, "RPBE": 3.11, "range": "2.30 eV, 153% of their mean size (0.30 eV without RPBE)", "signs": "agree"}, "clean": {"rev-vdW-DF2": -1.52, "r²SCAN+rVV10": -1.9, "optB88-vdW": -1.25, "RPBE": -0.5}}, "rise_from_the_clean_face_eV": {"rev-vdW-DF2": 2.49, "r²SCAN+rVV10": 2.71, "optB88-vdW": 2.36, "RPBE": 3.61, "range": "1.25 eV, 45% of their mean size (0.35 eV without RPBE)", "signs": "agree"}, "in_rev-vdW-DF2": {"bonded": "Si to 1 Co", "bonded_on_the_clean_face": "Si to 1 Co and 1 Si (×2); H to 1 Co and 1 Si", "bonds_to_the_slab_Å": {"Si5–Co(s)": [2.45]}, "own_bonds_Å": {"Si1–H2": 1.5, "Si1–H3": 1.48, "Si1–H4": 1.5, "Si1–Si5": 2.38, "Si5–H6": 1.51, "Si5–Si7": 2.4, "Si7–H8": 1.49, "Si7–H9": 1.49, "Si7–H10": 1.5}, "bader_charge_e": 0.09, "bader_charges_e": {"Si1": 1.97, "Si5": 0.65, "Si7": 1.94}, "work_function_eV": {"the_layer_alone": 5.88, "with_it": 5.48}, "wavenumbers_cm-1": "80 103 111 123 137 184 194 222 319 363 410 453 477 506 567 689 725 827 859 889 905 928 947 2036 2126 2137 2144 2155 2176 2278", "to_the_nearest_spectators_Å": ["H3–Cl(l) 2.40", "H9–Cl(l) 2.89", "H6–Cl(l) 3.09"], "structure_Å": "Si1 0.00 0.00 3.10; H2 -1.21 -0.57 3.76; H3 0.84 -1.11 2.63; H4 0.77 0.79 4.12; Si5 -0.66 1.69 1.56; H6 0.39 2.73 1.85; Si7 -2.28 2.30 3.22; H8 -2.56 3.75 3.42; H9 -3.56 1.53 3.13; H10 -1.59 1.85 4.46; Co(s) -0.78 1.56 -0.89; Cl(l) 2.41 -2.61 1.60; Cl(l) -5.50 1.14 1.02; Cl(l) 1.48 5.52 1.11"}, "doubts": ["Some of these results are doubtful; see the notes after them."], "notes_on_the_results": {"doubts": ["SiH3SiHSiH3* on the clean face is 0.40 eV higher in rev-vdW-DF2 in the lowest pose found with no bond past the usual limit.", "In rev-vdW-DF2 1 of 6 starts of SiH3SiHSiH3* on the clean face didn't stay as they were. The lowest of those became SiH3SiHSiH2* + H*, 0.01 eV below the given state, which may be short-lived."]}, "run_times": ["a search for a fragment's layers with the learned potential PET-MAD (126 atoms): 2,509 s on 16 vCPUs (AMD EPYC).", "anneals by molecular dynamics, and relaxations with a learned potential, and not DFT (118 atoms): 99 s on one shared H100.", "relaxations with a learned potential, and not DFT, 2 runs (118 to 128 atoms): 2 s each on one shared H100.", "rev-vdW-DF2 relaxation of a slab in our DFT code, 11 runs (118 to 128 atoms): 76 to 574 s each on 16 vCPUs (AMD EPYC, Intel Xeon).", "rev-vdW-DF2 single point on a slab in our DFT code, with a search for lower electronic states, 4 runs (118 to 128 atoms): 38 to 489 s each on 16 vCPUs (AMD EPYC, Intel Xeon).", "a search for a fragment's poses with the learned potential PET-MAD (118 atoms): 792 s on 16 vCPUs (AMD EPYC).", "a search for a fragment's poses among spectators with the learned potential PET-MAD (128 atoms): 1,057 s on 16 vCPUs (Intel Xeon).", "a search for spectators' places around a held fragment with the learned potential PET-MAD (128 atoms): 378 s on 16 vCPUs (Intel Xeon).", "r²SCAN+rVV10 single point on a slab in our DFT code, with a search for lower electronic states, 2 runs (118 to 128 atoms): 235 to 263 s each on 16 vCPUs (AMD EPYC).", "optB88-vdW single point on a slab in our DFT code, with a search for lower electronic states, 2 runs (118 to 128 atoms): 70 to 89 s each on 16 vCPUs (AMD EPYC).", "RPBE single point on a slab in our DFT code, with a search for lower electronic states, 2 runs (118 to 128 atoms): 58 to 175 s each on 16 vCPUs (AMD EPYC, Intel Xeon).", "rev-vdW-DF2 force constants of an adsorbate by finite differences in our DFT code, 2 runs (128 atoms): 384 to 587 s each on 16 vCPUs (AMD EPYC, Intel Xeon)."]}